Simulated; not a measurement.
{"formula": "GeSb2Te4", "space_group": "R3m", "property": "point defect", "of": {"defect": "interstitial Te"}, "method": {"name": "DD-RSH-CAM supercell at one k-point, with the atoms held where r²SCAN+rVV10 left them after a search in PBEsol, and corrected for its size", "program": "VASP 6.6.1, with our DFT code for the band gap and the permittivities, and pydefect 0.10.1 for the correction", "known_error": "This sort of defect wasn't checked systematically, but donors' levels deeper than 0.1 eV were 0.4 eV from measured ones on average, and anion vacancies' 0.2 eV."}, "notes": ["Those differ slightly, which adds to the error of any difference between the runs, and can by itself fail a check.", "Only its likeliest places were calculated, so a lower one may have been missed. Only the nearest neighbours are listed, so longer bonds may be left out.", "The remaining notes are on the crystal's structure and ground state.", "Without spin–orbit coupling, a narrow gap in r²SCAN+rVV10 of a compound of Sb, Te, Hg or Tl can be too wide as well as too narrow.", "With spin–orbit coupling a gap in r²SCAN+rVV10 is usually too narrow, so it needn't be nearer the real one than the gap without."], "caution": "Some of these results are doubtful; see the notes after them.", "structure": {"cell": {"a": 4.243, "c": 41.948}, "sites": [["Ge", "3a", 0, 0, 0], ["Sb", "3a", 0, 0, 0.1452], ["Sb", "3a", 0, 0, 0.5739], ["Te", "3a", 0, 0, 0.2821], ["Te", "3a", 0, 0, 0.4379], ["Te", "3a", 0, 0, 0.7], ["Te", "3a", 0, 0, 0.8603]], "relaxed_in": "r²SCAN+rVV10", "starting_structure": "a calculated one from the Materials Project"}, "values": {"host_band_gap_eV": 0.34, "stable_charges": [0], "transition_levels": []}, "ground_state": {"method": "r²SCAN+rVV10", "program": "our DFT code", "energy_above_hull_meV_per_atom": 15, "magnetic_order": "none"}, "notes_on_the_results": {"notes": ["Charges from +2 to −2 were calculated, in a supercell of 49 atoms whose images lie 11.2 Å apart. There, at one mean-value k-point, away from Γ, VASP relaxed 17 defect structures with PBEsol, and then, with r²SCAN+rVV10, the best at each charge that the defect held. A relaxation stops, often at its first step in the second functional, once it is predicted to gain under 4 meV more in the first or 8 meV in the second, and that gain is counted. One that runs out of steps may have up to 50 meV left. The size correction (after Kumagai and Oba) uses a static permittivity of 34 to 156 by axis, from our DFT code's perturbation theory with r²SCAN. That functional gives this crystal a direct gap of only 0.25 eV, so the permittivity is a rough one, from a coarse k-mesh that avoids the points of high symmetry.", "VASP then ran DD-RSH-CAM on three of the defect's structures and on the perfect cell, with the atoms held. Those are the states that were stable in r²SCAN or might become so, and the hybrid hasn't tested any other charge. The valence-band top is the perfect cell's highest level, moved by r²SCAN's step from its k-point to the true top, and the gap of 0.3 eV is DD-RSH-CAM's by our DFT code. Spin–orbit coupling is left out, and may narrow that gap by up to a few tenths of an eV. DD-RSH-CAM's share of exact exchange falls from 100% at short range to 2% at long range, which is the inverse of the crystal's electronic permittivity, and is half way between at 0.4 Å.", "The defect is neutral at every Fermi level, with no level found in the gap. No positive state was found to be stable in the gap (though the crossing (+1/0) lies only 0.01 eV inside the valence band). No negative state was found to be stable in the gap.", "Counting from the valence-band top, the study from r²SCAN+rVV10's energies, in HSE06's gap of 0.4 eV, has no level in the gap.", "At a charge of 0, it has 1 Ge at 2.63 Å and 3 Te at 2.69 to 3.17 Å, and one Te atom has moved 1.1 Å away from it.", "The remaining notes are on the crystal's structure and ground state.", "Another structure of this formula, one from Alexandria in space group R-3m, lies 7 meV per atom below the crystal."]}, "run_times": {"this_property": ["Our DFT code, r²SCAN DFPT permittivity and Born charges with their ground state (7 atoms, 196 k-points, 1,323-point k-mesh for the density and further k-points of its own for the field's response): 4.5 min on 16 vCPUs (AMD EPYC).", "Our DFT code, RPA@r²SCAN dielectric matrix at one q-point with its ground state (7 atoms, 4 k-points, 909 empty bands, 150 eV screening cutoff): 15 s on 16 vCPUs (AMD EPYC).", "Our DFT code, DD-RSH-CAM single point (7 atoms, 100 k-points): 64 s on 16 vCPUs (AMD EPYC).", "Our DFT code, DD-RSH-CAM's screened stand-in single point with band energies, 6 runs (7 atoms, 100 k-points): from 1.8 min (bands at 3 k-points) to 7.4 min (bands at 19 k-points) on 16 vCPUs (AMD EPYC), summing to 21 min.", "Our DFT code, r²SCAN single point, 2 runs (7 atoms): 5 s (49 k-points) and 8 s (196 k-points) on 4 vCPUs (AMD EPYC 9R45).", "Our DFT code, r²SCAN single point with band energies, 4 runs (7 atoms): from 6 s (121 k-points, bands at 3 k-points) to 14 s (121 k-points, bands at 88 k-points) on 4 vCPUs, summing to 39 s.", "Our DFT code, HSE06 single point with band energies, 2 runs (7 atoms, 100 k-points, bands at 3 k-points): 74 to 80 s each on 16 vCPUs (AMD EPYC).", "Our DFT code, r²SCAN DFPT permittivity and Born charges with their ground state (7 atoms, 49 k-points): 4.8 min on 4 vCPUs (Intel Xeon 6975P-C).", "Our DFT code, r²SCAN DFPT Γ-point phonons with their ground state (7 atoms, 49 k-points): 14 min on 4 vCPUs (AMD EPYC 9R45).", "pydefect, finite-size charge corrections, 18 runs: 2 to 4 s each on 4 vCPUs, summing to 51 s.", "Its runs, timed or not, include those on the perfect crystal, and the semilocal search for the defect's structures."]}}